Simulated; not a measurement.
{"fragment": "CCCCC", "formula": "C5", "face": "tetragonal MoSi₂(112)", "about": "Part of a survey of atoms and small clusters of C, B, Si and P, some with N or O, which a precursor or co-reactant might leave in the thermal atomic layer deposition of MoSi2 on itself. The slab was cut from the crystal at rev-vdW-DF2's lattice (a = 3.215, c = 7.867 Å), and is 8.3 Å thick, with its lowest 57% of atoms held and Si outermost. In rev-vdW-DF2 it had the lowest surface energy of 19 endings of 9 low-index faces that aren't polar, each in its smallest cell, at chemical potentials midway between those of the film's equilibria with its two neighbouring solids. In rev-vdW-DF2's tests of this slab with Cl, CO and an adatom, a finer k-mesh than the energies' moved an energy of adsorption by up to 0.02 eV (1.8%), a wider cell (where the site was the same) by 0.03 eV (2.3%), and more held layers by 0.09 eV (7.4%), where the percentages are of those energies' mean size. Its outer atoms shift off their symmetric places, in patterns that lie within 0.02 eV a cell of one another. The film is taken to be this form of the crystal, though it may grow in another, or be amorphous.", "method": "Plane-wave PAW DFT. rev-vdW-DF2 made the structures and vibrations, from starts that learned potentials proposed, and r²SCAN+rVV10, optB88-vdW and RPBE are single points on those structures. optB88-vdW is close kin to rev-vdW-DF2, so their agreement shows little, and RPBE has no dispersion, so it binds large fragments too weakly. A star marks what is adsorbed. Each fragment is alone in its cell on a clean face, where a film that grows is crowded and rough. Energies are electronic, with no zero-point energy unless they say so. The slab is Mo24Si60, with its lowest 48 atoms held, in a cell of 1.24 nm² by 22.5 Å, with a dipole correction. Its k-mesh is 2×2 shifted for structures and 3×3 for energies, which are extrapolated from a Gaussian smearing of 0.2 eV. Each energy had a search for lower electronic states. rev-vdW-DF2's also tested for a magnet, and the other methods have spin only where it found one. Free molecules and solids were relaxed in rev-vdW-DF2 too, in cells and meshes of their own, and each method has one cutoff for them and the slab. Atoms count as bonded within 1.22 times the sum of their covalent radii plus 0.1 Å, and hollows of different stacking aren't told apart. Wavenumbers are with the slab held still, so by the reduced mass the stretch of a bond to one of its atoms is too low, by up to about half where that atom is much the lighter.", "search": "The learned potential PET-MAD relaxed 112 starts, which were made by docking it at random sites. It then tried 96 changes to the lowest. Another learned potential relaxed 144 more starts. DFT relaxed 3 of the proposed structures.", "known_errors": ["Against 9 binding energies of H, O and small molecules on Ru, Rh and Ir, derived from measurements, the mean absolute error was 0.33 eV (29% of the mean size) in rev-vdW-DF2, 0.49 (43%) in r²SCAN+rVV10, 0.33 (29%) in optB88-vdW and 0.29 (25%) in RPBE. In rev-vdW-DF2, all of them were too strong. RPBE's error is mostly that of NH₃ and two alkanes, which it binds too weakly or not at all. In rev-vdW-DF2, 7 differences between them of over 0.2 eV (0.61 on average) were 25% off, and 100% had the right sign. So rev-vdW-DF2 missed our pass mark (0.2 eV and 25%, with differences under 50% off and 85% right in sign). Trends between faces are barely tested. No measured case had a halogen, a precursor or a large ligand, or was on Mo or a compound.", "No measured case had B, Si, P, a bare cluster or a C–C scission, and the error in an energy of formation grows with each atom.", "A random 75 early fragments were searched again, about three times as hard and from another seed. In rev-vdW-DF2 that found a state over 0.1 eV lower (3% of a mean formation energy) in 6 of them, by at most 0.8 eV. The larger ones among them had had about 50 to 65 starts on PET-MAD, where later ones have 112."], "first_starts_that_became_something_else_on_PET-MAD": {"ring-C5*": 1, "[C]1[C]2[C]3[C][C]123*": 1}, "formation_energy_eV": {"reaction": "5 CH4(g) → CCCCC* + 10 H2(g)", "rev-vdW-DF2": 8.41, "r²SCAN+rVV10": 9.41, "optB88-vdW": 8.4, "RPBE": 10.09, "range": "1.69 eV, 19% of their mean size (1.01 eV without RPBE)", "signs": "agree"}, "formation_energy_per_atom_eV": {"rev-vdW-DF2": 1.68, "r²SCAN+rVV10": 1.88, "optB88-vdW": 1.68, "RPBE": 2.02}, "in_rev-vdW-DF2": {"bonded": "C to 3 Si; C to 1 Mo and 1 Si (×3); C to 1 Mo and 2 Si", "bonds_to_the_slab_Å": {"C1–Si(s)": [1.83, 1.87, 2.19], "C2–Si(s)": [1.94], "C2–Mo(s)": [2.45], "C3–Si(s)": [1.89], "C3–Mo(s)": [2.27], "C4–Si(s)": [1.88], "C4–Mo(s)": [2.25], "C5–Si(s)": [1.89, 1.89], "C5–Mo(s)": [2.28]}, "own_bonds_Å": {"C1–C2": 1.43, "C2–C3": 1.45, "C3–C4": 1.45, "C4–C5": 1.46}, "bader_charge_e": -5.35, "bader_charges_e": {"C1": -1.68, "C2": -0.66, "C3": -0.77, "C4": -0.77, "C5": -1.46}, "work_function_eV": {"clean": 4.58, "with_it": 4.61}, "d_band_centre_of_the_bonded_atoms_when_clean_eV": -0.28, "largest_move_of_a_slab_atom_Å": 1.08, "wavenumbers_cm-1": "241 404 426 468 476 539 571 654 710 764 870 1028 1088 1202 1268", "poses_and_their_eV_above_it_on_the_structures_mesh": [["C to 3 Si; C to 1 Mo and 1 Si (×3); C to 1 Mo and 2 Si", 0.0], ["C to 1 Mo and 3 Si; C to 1 Mo and 1 Si (×3); C to 1 Mo and 2 Si", 0.07], ["C to 1 Mo and 2 Si (×2); C to 1 Mo and 1 Si; C to 1 Si; C to 2 Si", 0.21]], "structure_Å": "C1 0.00 0.00 0.32; C2 -0.18 1.39 0.63; C3 0.88 2.38 0.73; C4 0.40 3.74 0.91; C5 -1.04 3.91 0.80; Si(s) 0.59 0.62 -1.70; Si(s) -1.31 -1.10 -0.34; Si(s) 1.30 -1.32 0.06; Mo(s) -0.21 3.08 -1.15; Si(s) -1.91 2.25 0.57; Si(s) 2.44 2.10 -0.30; Si(s) 1.15 5.27 0.12; Si(s) -1.27 5.53 -0.15"}, "notes_on_the_results": {"doubts": ["It moves an atom of the slab by 1.08 Å, so it doesn't simply lie on the face as that was cut."]}, "run_times": ["a search for a fragment's poses with the learned potential PET-MAD (89 atoms): 496 s on 16 vCPUs (AMD EPYC).", "relaxations with a learned potential, and not DFT (89 atoms): 31 s on one shared H100.", "rev-vdW-DF2 relaxation of a slab, 4 runs (84 to 89 atoms): 23 to 88 s each on 16 vCPUs (AMD EPYC, Intel Xeon).", "rev-vdW-DF2 single point on a slab, with a search for lower electronic states, 4 runs (84 to 89 atoms): 14 to 341 s each on 16 vCPUs (AMD EPYC, Intel Xeon).", "r²SCAN+rVV10 single point on a slab, with a search for lower electronic states, 2 runs (84 to 89 atoms): 67 to 180 s each on 16 vCPUs (AMD EPYC, Intel Xeon).", "optB88-vdW single point on a slab, with a search for lower electronic states, 2 runs (84 to 89 atoms): 36 to 118 s each on 16 vCPUs (AMD EPYC, Intel Xeon).", "RPBE single point on a slab, with a search for lower electronic states, 2 runs (84 to 89 atoms): 15 to 56 s each on 16 vCPUs (AMD EPYC, Intel Xeon).", "rev-vdW-DF2 force constants of an adsorbate by finite differences in the DFT code (89 atoms): 608 s on 16 vCPUs (AMD EPYC)."]}